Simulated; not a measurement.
{"formula": "MnNpO4", "space_group": "Cmmm", "property": "relaxed structure and formation energy", "method": {"name": "r²SCAN+U (U = 1.7 eV on Mn)", "program": "dft", "known_error": "On oxides and halides with a U in our tests, it missed measured formation enthalpies by 0.03 eV per atom and volumes by 1% on average."}, "notes": ["A learned potential took the relaxation's first steps, and DFT finished it. No distortion of lower symmetry was looked for, except any that an order of spins or orbitals brings, so the crystal may be unstable against one.", "The values with spin–orbit coupling rest on a further run, with no atom moved and the spins started along c. All the others leave it out. With Pa to Cm we haven't tested the coupling's effect on the formation energy against measurement, and it can differ much between functionals and between programs.", "The hull is built from a list of measured and predicted phases of these elements, in the same method. Most of those were relaxed by a learned potential and then loosely by DFT, which in a few left the potential's cell as it was.", "The energies of the metals with a U, and of O₂, F₂ and Cl₂, each have a shift that is fitted to measured formation enthalpies.", "A label such as O1 counts that element's sites, in the structure's order.", "The formation energy is relative to Mn's fitted energy, α-Np and O₂'s fitted energy.", "Our list of phases has no other structure of this formula, so none was compared.", "A partly filled 5f shell has several states in r²SCAN, and a calculation can end in one that is up to 0.1 eV per atom above the lowest, with another gap and another ranking of the magnetic orders.", "The moments on neptunium are the spins alone, without the orbital moment, which opposes the spin and is usually as large or larger. The real moments on neptunium, and their order, may be quite different, or they may vanish.", "Neptunium has no stable isotope, so this crystal is radioactive.", "r²SCAN+U can choose the wrong magnetic order, or give one to a crystal that really has none."], "caution": "Some of these results are doubtful; see the notes after them.", "structure": {"cell": {"a": 6.61, "b": 6.675, "c": 3.473}, "sites": [["Mn", "2a", 0, 0, 0], ["Np", "2c", 0.5, 0, 0.5], ["O", "4h", 0.206, 0, 0.5], ["O", "4i", 0, 0.3061, 0]], "relaxed_in": "r²SCAN+U (U = 1.7 eV on Mn)", "before_relaxation": {"source": "a calculated one, made by putting other elements into a structure from the Materials Project or the Crystallography Open Database and relaxing it with the learned potential PET-OMat", "space_group": "Cmmm", "cell": {"a": 6.674, "b": 6.843, "c": 3.47}, "sites": [["Mn", "2a", 0, 0, 0], ["Np", "2c", 0.5, 0, 0.5], ["O", "4h", 0.207, 0, 0.5], ["O", "4i", 0, 0.3115, 0]]}}, "values": {"formation_energy_eV_per_atom": -2.827, "energy_above_hull_meV_per_atom": 9, "band_gap_eV": 0.0, "states_at_fermi_level_per_eV_per_atom": 0.05, "unenhanced_sommerfeld_coefficient_mJ_per_K2_per_mol_of_atoms": 0.12, "density_g_per_cm3": 7.71, "volume_Å3_per_atom": 12.77, "magnetic_order": "ferromagnetic", "kind_of_order_is_decided_in_this_method": true, "net_moment_μB_per_formula_unit": 6.0, "formation_energy_with_spin_orbit_eV_per_atom": -2.864, "band_gap_with_spin_orbit_eV": 0.0, "states_at_fermi_level_with_spin_orbit_per_eV_per_atom": 0.06, "dimensions_of_bonding": 3, "is_polar": false, "nearest_neighbours_Å": {"Np–O": 1.94, "Mn–O": 2.04}, "neighbours": {"Mn": "6 O (2 at 2.04 and 4 at 2.21 Å) [MnO₆ octahedron, angles 76 to 104°]", "Np": "6 O (2 at 1.94 and 4 at 2.17 Å) [NpO₆ octahedron, uneven bonds, angles 73 to 107°]", "O1": "1 Np at 1.94 Å and 2 Mn at 2.21 Å", "O2": "1 Mn at 2.04 Å and 2 Np at 2.17 Å"}, "shortest_distances_of_other_pairs_Å": {"Mn–Mn": 3.47, "Np–Np": 3.47, "Mn–Np": 3.73}, "lowest_mixture_of_other_formulas": [{"formula": "Np2O5", "space_group": "C2/c", "share_of_atoms": 0.583, "formation_energy_eV_per_atom": -3.421, "structure_is_from": "the Materials Project"}, {"formula": "Mn2O3", "space_group": "Pbca", "share_of_atoms": 0.417, "formation_energy_eV_per_atom": -2.018, "structure_is_from": "the Materials Project"}], "energy_above_that_mixture_meV_per_atom": 9}, "notes_on_the_results": {"notes": ["The states at the Fermi level are averaged over about 0.1 eV. Its bands overlap so little that this average may be what gives it most of them, so they and the Sommerfeld coefficient are only rough.", "Through its 6 O, Mn shares edges with 2 Mn, and corners with 8 Np. Through its 6 O, Np shares edges with 2 Np, and corners with 8 Mn.", "The relaxed crystal is itself among the listed phases, one built by analogy.", "Occupations of the d shells' natural orbitals, out of 1 for each spin, with U = 1.7 eV on Mn: Mn, majority 0.99 × 3, 0.97, 0.90 and minority 0.12, 0.08, 0.04, 0.03, 0.02.", "The electrons with a U may settle in several states, and this is the lowest that a search found in this cell.", "It has no gap, as the valence and conduction bands overlap, by at least 0.09 eV. r²SCAN puts the filled 5f levels of neptunium too high and the empty ones too low, which can close a gap, and then makes its magnetic order unreliable.", "With spin–orbit coupling it has no gap, as the valence and conduction bands, of both spins together, overlap by at least 0.08 eV. Without it there is none, as they overlap by at least 0.09 eV. The two overlaps come from different k-points, so a change in them needn't all be the coupling's.", "The crystal comes out as a metal with its U, which suits insulators: a U favours moments, and an order of charges or orbitals that would open a gap can be missed."]}, "run_times": {"relaxation_and_ground_state": ["r²SCAN+U single point, 23 runs (spin-polarised): from 10 s (6 atoms, 128 k-points) to 2.5 min (24 atoms, 140 k-points) on 4 vCPUs, summing to 17 min.", "r²SCAN+U search for the lowest filling of the orbitals, 2 runs (6 atoms, 45 k-points, spin-polarised, light settings): 11 to 28 s each on 4 vCPUs (Intel Xeon).", "r²SCAN+U relaxation, 5 runs (spin-polarised): from 48 s (6 atoms, 216 k-points, 7 steps) to 7.4 min (12 atoms, 108 k-points, 8 steps) on 4 vCPUs, summing to 19 min.", "r²SCAN+U single point with band energies, 5 runs (6 atoms, 1,152 k-points, spin-polarised): from 29 s (bands at 11 k-points) to 2.6 min (bands at 708 k-points) on 4 vCPUs, summing to 8.9 min.", "r²SCAN+U single point with density of states (6 atoms, 216 k-points, 1,728-point k-mesh for the density of states, spin-polarised): 41 s on 4 vCPUs (Intel Xeon Platinum 8488C).", "r²SCAN+U+SOC single point with density of states (6 atoms, 216 k-points, 1,728-point k-mesh for the density of states): 40 s on 16 vCPUs (Intel Xeon 6975P-C).", "r²SCAN+U+SOC single point with band energies (6 atoms, 216 k-points, bands at 20 k-points): 4.6 min on 4 vCPUs (AMD EPYC 7R43).", "Together these used 3.6 vCPU-hours."]}}